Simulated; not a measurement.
{"formula": "AgScSnS4", "space_group": "Imma", "property": "phonon spectrum", "method": {"name": "harmonic phonons by finite displacements in r²SCAN", "program": "The DFT code for the forces and phonopy 4.13 for the dynamical matrices, with our own scripts for the force constants, their interpolation and the sums", "known_error": "In our tests of r²SCAN on insulators without moments, the highest optical frequency at Γ, without any longitudinal shift, was typically 1.3% from the measured one (91 crystals) and the entropy at 298 K 1.2% (62), with nine in ten within about 6 and 4%, but one soft polar mode was 30% too low. Those tests had phonopy's usual interpolation, and not this one, which hasn't been tested against measurement. It's least sure for the softest sound waves, which it can make too stiff or too soft, and so for the displacements, above all in layers, chains or molecules."}, "notes": ["The force constants are from frozen waves at 5 distinct wavevectors, on a superlattice that is at least 15 Å across.", "The LO–TO splitting is from Born charges and ε∞ found by perturbation theory with r²SCAN.", "The optical frequencies at Γ are without the shift of the longitudinal modes.", "The sums over the modes are given whether or not the crystal survives to each temperature, and leave out anharmonicity and thermal expansion.", "An instability between the calculated wavevectors could be missed, as could a weak one to a uniform strain.", "The Debye temperature is that of a Debye spectrum with the same mean frequency, and can lie far from the usual one, which rests on the sound waves.", "Wavevectors q are in the reciprocal axes of the conventional cell.", "The values leave out spin–orbit coupling.", "The remaining notes are on the crystal's structure and ground state.", "r²SCAN puts Cu's and Ag's filled d levels too high, so such a compound's gap is typically 0.6 to 1.1 eV too narrow, and can close."], "structure": {"cell": {"a": 7.577, "b": 7.634, "c": 10.777}, "sites": [["Ag", "4e", 0, 0.25, 0.6343], ["Sc", "4c", 0.25, 0.25, 0.25], ["Sn", "4a", 0, 0, 0], ["S", "8h", 0, 0.0203, 0.2373], ["S", "8i", 0.2323, 0.25, 0.0065]], "relaxed_in": "r²SCAN", "starting_structure": "a calculated one from the Alexandria database"}, "values": {"has_imaginary_modes": false, "highest_frequency_cm-1": 369, "optical_frequencies_at_gamma_cm-1": [62, 62, 66, 66, 68, 73, 74, 77, 84, 108, 114, 176, 176, 177, 178, 186, 193, 214, 215, 219, 226, 229, 237, 240, 248, 248, 252, 254, 257, 272, 274, 304, 305, 305, 321, 325, 338, 349, 357], "highest_longitudinal_frequency_at_gamma_cm-1": 363, "frequencies_at_zone_boundary_cm-1": {"q = (0, 1/2, 1/2)": [34, 38, 48, 57, 63, 68, 73, 81, 81, 96, 98, 114, 117, 130, 152, 164, 173, 192, 201, 203, 208, 212, 217, 224, 236, 237, 245, 248, 263, 264, 268, 270, 271, 289, 298, 301, 311, 314, 316, 340, 341, 369], "q = (0, 0, 1)": [38, 44, 54, 57, 72, 72, 78, 79, 81, 107, 112, 115, 122, 138, 150, 158, 160, 185, 202, 206, 212, 217, 218, 228, 233, 234, 246, 254, 261, 262, 268, 277, 279, 296, 301, 304, 307, 317, 324, 329, 342, 351], "q = (1/2, 0, 1/2)": [38, 41, 54, 60, 62, 64, 71, 72, 77, 87, 95, 124, 128, 141, 160, 163, 174, 188, 194, 194, 208, 212, 226, 226, 230, 231, 237, 241, 265, 266, 271, 274, 282, 294, 301, 307, 312, 316, 319, 333, 354, 356], "q = (1/2, 1/2, 0)": [49, 49, 52, 52, 69, 69, 84, 84, 92, 92, 111, 111, 137, 137, 146, 146, 181, 181, 190, 190, 217, 217, 224, 224, 237, 237, 251, 251, 255, 255, 274, 274, 289, 289, 307, 307, 315, 315, 330, 330, 338, 338]}, "dispersion_cm-1": {"(ζ, 0, 0)": {"ζ = 0": [0, 0, 0, 62, 62, 66, 66, 68, 73, 74, 77, 84, 108, 114, 176, 177, 178, 179, 186, 193, 214, 215, 219, 228, 229, 237, 240, 248, 252, 255, 257, 272, 274, 304, 305, 305, 313, 325, 330, 338, 349, 357], "ζ = 1/2*": [39, 44, 56, 60, 64, 66, 72, 78, 78, 85, 96, 112, 131, 140, 154, 162, 181, 189, 191, 193, 213, 214, 216, 225, 226, 237, 243, 250, 259, 264, 268, 274, 281, 296, 307, 310, 313, 317, 322, 330, 349, 352], "ζ = 1": [38, 44, 54, 57, 72, 72, 78, 79, 81, 107, 112, 115, 122, 138, 150, 158, 160, 185, 202, 206, 212, 217, 218, 228, 233, 234, 246, 254, 261, 262, 268, 277, 279, 296, 301, 304, 307, 317, 324, 329, 342, 351]}, "(0, ζ, 0)": {"ζ = 0": [0, 0, 0, 62, 62, 66, 67, 68, 73, 74, 77, 84, 108, 114, 176, 176, 177, 186, 186, 193, 214, 215, 224, 226, 229, 237, 248, 248, 252, 255, 257, 272, 274, 280, 304, 305, 305, 321, 325, 349, 357, 363], "ζ = 1/2*": [33, 47, 52, 60, 68, 69, 75, 76, 91, 93, 102, 103, 115, 118, 157, 163, 176, 193, 201, 201, 208, 214, 216, 224, 236, 238, 245, 250, 261, 262, 264, 273, 276, 288, 300, 305, 308, 308, 324, 340, 342, 363], "ζ = 1": [38, 44, 54, 57, 72, 72, 78, 79, 81, 107, 112, 115, 122, 138, 150, 158, 160, 185, 202, 206, 212, 217, 218, 228, 233, 234, 246, 254, 261, 262, 268, 277, 279, 296, 301, 304, 307, 317, 324, 329, 342, 351]}, "(0, 0, ζ)": {"ζ = 0": [0, 0, 0, 62, 62, 66, 66, 68, 73, 74, 77, 84, 108, 114, 176, 177, 178, 181, 186, 193, 214, 215, 219, 226, 229, 240, 243, 248, 252, 255, 257, 272, 273, 299, 304, 305, 305, 321, 338, 342, 349, 357], "ζ = 1/2*": [32, 39, 52, 62, 64, 69, 73, 74, 75, 84, 90, 98, 115, 120, 167, 170, 174, 186, 196, 200, 208, 217, 224, 226, 230, 238, 241, 248, 262, 264, 267, 269, 270, 299, 299, 304, 308, 318, 329, 335, 350, 353], "ζ = 1": [38, 44, 54, 57, 72, 72, 78, 79, 81, 107, 112, 115, 122, 138, 150, 158, 160, 185, 202, 206, 212, 217, 218, 228, 233, 234, 246, 254, 261, 262, 268, 277, 279, 296, 301, 304, 307, 317, 324, 329, 342, 351]}}, "density_of_states": {"bin_width_cm-1": 20, "percent_of_modes": [0, 2, 7, 10, 7, 4, 3, 3, 4, 6, 8, 8, 7, 9, 4, 9, 4, 5, 0]}, "mean_frequency_cm-1": 196, "mean_frequency_by_element_cm-1": {"Ag": 79, "Sc": 195, "Sn": 128, "S": 243}, "debye_temperature_of_the_mean_frequency_K": 377, "widest_gap_cm-1": 0, "zero_point_energy_meV_per_atom": 36.5, "vibrational_free_energy_meV_per_atom": {"50 K": 36, "100 K": 32, "200 K": 14, "298 K": -14, "600 K": -141, "1000 K": -369}, "vibrational_entropy_J_per_K_mol_atoms": {"50 K": 3.9, "100 K": 10.7, "200 K": 22.8, "298 K": 31.6, "600 K": 48.2, "1000 K": 60.7}, "isochoric_heat_capacity_J_per_K_mol_atoms": {"50 K": 6.5, "100 K": 13.7, "200 K": 20.7, "298 K": 22.8, "600 K": 24.4, "1000 K": 24.7}, "isochoric_specific_heat_at_298_K_J_per_g_K": 0.4, "mean_on_site_force_constant_N_per_m": {"Ag": 53, "Sc": 122, "Sn": 155, "S": 122}, "rms_displacement_along_one_axis_at_298_K_Å": {"Ag": 0.135, "Sc": 0.109, "Sn": 0.098, "S": 0.098}, "rms_displacement_along_one_axis_at_0_K_Å": {"Ag": 0.049, "Sc": 0.051, "Sn": 0.039, "S": 0.052}, "rms_displacement_by_axis_at_298_K_Å": {"Ag": {"a": 0.153, "b": 0.119, "c": 0.13}, "Sc": {"a": 0.103, "b": 0.11, "c": 0.113}, "Sn": {"a": 0.106, "b": 0.089, "c": 0.098}, "S": {"a": 0.1, "b": 0.095, "c": 0.1}}}, "ground_state": {"method": "r²SCAN", "program": "dft", "energy_above_hull_meV_per_atom": 0, "magnetic_order": "none"}, "notes_on_the_results": {"notes": ["For the interpolation, each force constant, apart from the dipoles' part, which is summed by Ewald's method, is shared among its pair's periodic images, with weights that fall as the seventh power of their distance, and the shares are then adjusted to meet Born and Huang's conditions of rotational invariance and zero stress. That leaves the modes at the superlattice's own wavevectors as they were calculated.", "The zone's boundary is listed only where a wave doubles the cell. The softest mode there has 48% of its kinetic energy on Ag, 22% on S, 16% on Sn and 13% on Sc, and moves the atoms mostly along a. Ag moves furthest.", "The spectrum has no gap wider than 6 cm⁻¹.", "The dispersion's lines are in the reciprocal axes of the conventional cell, and run from Γ up to the wave that doubles the primitive cell. A point with * is interpolated, which is least sure for the lowest branches, and can make a real mode imaginary, or an imaginary one real. At ζ = 0 the longitudinal modes have their shift for that direction."]}, "run_times": {"this_property": ["r²SCAN single point (14 atoms, 6×6×6 k-mesh): 33 s on 4 vCPUs (AMD EPYC).", "r²SCAN single point, 64 runs: from 22 s (14 atoms, 6×6×6 k-mesh) to 78 s (28 atoms, 108 k-points) on 16 vCPUs (AMD EPYC), summing to 54 min.", "r²SCAN DFPT permittivity and Born charges with their ground state (14 atoms, 5×5×5 k-mesh, further k-points of its own for the field's response): 72 s on 16 vCPUs (AMD EPYC).", "phonopy, phonon spectrum and thermal properties from given force constants (14 atoms): 4 s on 4 vCPUs (AMD EPYC).", "phonopy, phonon spectrum and thermal properties from given force constants (14 atoms): 17 s on 1 vCPU (Intel Xeon).", "phonopy, phonon density of states from given force constants (14 atoms): 6 s on 1 vCPU (Intel Xeon).", "phonopy, phonon dispersion from given force constants (14 atoms): 1 s on 1 vCPU (Intel Xeon).", "Together these used 15 vCPU-hours."]}}